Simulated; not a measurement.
{"formula": "Mo5Al22", "space_group": "Fdd2", "property": "surface energy and work function", "of": {"face": "(1 1 0)", "terminations": ["Mo (out of MoAl), with 2 Al (out of 5 Al) at 0.13 Å, 2 Al (out of MoAl3) at 0.55 Å, Mo (out of MoAl3) at 0.79 Å, 3 Al at 1.04 Å, half a plane of Al at 1.38 Å and 2 Mo at 1.58 Å beneath it as cut", "half a plane of Al, with 3 Al (out of MoAl3) at 0.58 Å, MoAl (out of MoAl3) at 0.82 Å, Al at 1.08 Å, 3 Al (out of 5 Al) at 1.21 Å, Al (out of MoAl) at 1.42 Å and MoAl at 1.64 Å beneath it as cut"]}, "method": {"name": "r²SCAN on a slab", "program": "dft", "known_error": "In our r²SCAN tests, work functions were 0.2 eV too low on average and up to 0.7 (37 faces of 16 crystals), and five elements' mean surface energies within 21% of measurement; compounds' are untested."}, "notes": ["The surface stress is rough: in our test on one face of a metal, it went from 0.8 to 1.9 N/m with the mesh and the thickness.", "The cut isn't flat, but goes round some atoms.", "The cut breaks 31.0 Al–Al (2.63 to 3.10 Å) and 16.0 Mo–Al (2.62 to 2.84 Å) bonds per nm², for the two new faces together.", "The slab's two sides differ, so its energy and stress are their means, and any pair of numbers is in the order of the terminations.", "The slab is bare and stoichiometric. A learned potential (PET-OMat) chose its cut and starting positions, from which r²SCAN relaxed it, with its middle held. A reconstruction may have been missed, and no other thickness was tried."], "structure": {"cell": {"a": 9.146, "b": 73.176, "c": 4.901}, "sites": [["Mo", "8a", 0, 0, 0], ["Mo", "16b", 0.0327, 0.141, 0.7692], ["Mo", "16b", 0.1082, 0.3048, 0.7514], ["Al", "16b", 0.0032, 0.3415, 0.7565], ["Al", "16b", 0.0157, 0.1041, 0.8211], ["Al", "16b", 0.0221, 0.2411, 0.5784], ["Al", "16b", 0.0292, 0.4162, 0.8404], ["Al", "16b", 0.04, 0.0188, 0.4983], ["Al", "16b", 0.0409, 0.1221, 0.2988], ["Al", "16b", 0.0688, 0.3242, 0.2455], ["Al", "16b", 0.0727, 0.2222, 0.0924], ["Al", "16b", 0.0849, 0.4354, 0.328], ["Al", "16b", 0.1022, 0.0367, 0.0005], ["Al", "16b", 0.1203, 0.203, 0.5793]], "relaxed_in": "r²SCAN", "starting_structure": "a calculated one from the Materials Project", "slab": {"atoms": 162, "thickness_A": 13.6, "surface_cell": {"a": 4.9, "b": 36.87, "gamma": 90.0}}}, "values": {"mean_surface_energy_J_per_m2": 1.82, "work_function_eV": [4.24, 4.39], "mean_tensile_surface_stress_averaged_over_directions_N_per_m": 3.1, "outer_atoms_move_out_from_slab_middle_A": [{"Mo": -0.17}, {"Al": 0.15}]}, "ground_state": {"method": "r²SCAN", "program": "dft", "energy_above_hull_meV_per_atom": 7, "magnetic_order": "none"}, "notes_on_the_results": {"notes": ["Another cut of this face gives 1.84 J/m², as the mean of its two sides."]}, "run_times": {"this_property": ["The learned potential PET-OMat, first guess at the structure, which DFT may not use (54 atoms): 13 s on 4 vCPUs (AMD EPYC).", "The learned potential PET-OMat, screening and relaxations of candidate slabs, 6 runs: from 8 s (at most 112 atoms) to 6.7 min (at most 200 atoms, 9 faces) on 16 vCPUs, summing to 14 min.", "r²SCAN relaxation in a fixed cell, 2 runs (54 atoms, 56 k-points, cell with vacuum): 30 s (5 steps) and 36 s (6 steps) on one H100 GPU.", "r²SCAN relaxation in a fixed cell, 4 runs (162 atoms, 8 k-points, cell with vacuum): from 35 min to 75 min (both of those: 6 steps) on 16 vCPUs, summing to 4.0 h.", "r²SCAN single point, 4 runs (54 atoms): from 3.3 min (132 k-points, cell with vacuum) to 8.6 min (360 k-points) on 16 vCPUs, summing to 23 min.", "r²SCAN single point (54 atoms, 132 k-points, cell with vacuum): 15 s on one H100 GPU.", "r²SCAN single point, 4 runs (162 atoms, 24 k-points, cell with vacuum): 12 to 14 min each on 32 vCPUs, summing to 53 min.", "Together these used 102 vCPU-hours and 81 s of an H100.", "These runs were for 6 cuts of its faces together."]}}